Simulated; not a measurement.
{"formula": "Ce2NiB10", "space_group": "Pbam", "property": "surface energy and work function", "of": {"face": "(1 0 0)", "terminations": ["B, with Ni at 0.17 Å beneath it as cut", "B, with B at 0.18 Å and CeB2 at 0.38 Å beneath it as cut"]}, "method": {"name": "r²SCAN on a slab", "program": "dft"}, "notes": ["The slab's two sides differ, so its energy and stress are their means, and any pair of numbers is in the order of the terminations.", "The slab is bare and stoichiometric. A learned potential (PET-OMat) chose its cut and starting positions, from which r²SCAN relaxed it, with its middle held.", "The remaining notes are on the crystal's structure and ground state.", "r²SCAN leaves the 4f electron of trivalent Ce at the Fermi level, which can make an insulator a metal. A partly filled 4f shell has several states in r²SCAN, and a calculation can end in one that is up to 0.1 eV per atom above the lowest.", "r²SCAN can give a metal moments that are too large, or that the real one lacks, and can choose the wrong order."], "caution": "Some of these results are doubtful; see the notes after them.", "values": {"mean_surface_energy_J_per_m2": null, "work_function_eV": null}, "structure": {"cell": {"a": 5.604, "b": 11.15, "c": 4.168}, "sites": [["Ce", "4g", 0.1866, 0.3622, 0], ["Ni", "2b", 0, 0, 0.5], ["B", "4h", 0.031, 0.187, 0.5], ["B", "4h", 0.1266, 0.5407, 0.5], ["B", "4h", 0.1579, 0.6977, 0.5], ["B", "8i", 0.1993, 0.1135, 0.1996]], "relaxed_in": "r²SCAN", "starting_structure": "a measured one from the Crystallography Open Database", "slab": {"atoms": 52, "thickness_A": 11.2, "surface_cell": {"a": 4.17, "b": 11.15, "gamma": 90.0}}}, "ground_state": {"method": "r²SCAN", "program": "dft", "energy_above_hull_meV_per_atom": 0, "magnetic_order": "ferromagnetic"}, "notes_on_the_results": {"notes": ["Those differ slightly, which adds to the error of any difference between the runs, and can by itself fail a check.", "The slab, or the cell that it's set against, may not have kept the crystal's state of spins and orbitals. So its figures are unreliable, and none is given as a value.", "The cut breaks 43.0 Ce–B (2.87 to 3.00 Å), 10.8 B–B (1.67 to 1.77 Å), 6.5 Ce–Ce (3.72 to 3.76 Å), 6.5 Ni–B (2.10 to 2.14 Å) and 4.3 Ce–Ni (3.13 Å) bonds per nm², for the two new faces together."], "on_the_method": {"known_error": "None applies, since it gives no value."}}, "run_times": {"this_property": ["The learned potential PET-OMat, first guess at the structure, which DFT may not use (26 atoms): 8 s on 4 vCPUs (Intel Xeon).", "The learned potential PET-OMat, screening and relaxations of candidate slabs, 4 runs: from 84 s (at most 96 atoms, 1 face) to 5.5 min (at most 200 atoms, 8 faces) on 16 vCPUs (Intel Xeon), summing to 11 min.", "r²SCAN relaxation in a fixed cell (130 atoms, 16 k-points, spin-polarised, cell with vacuum, 5 steps): 7.6 min on 16 vCPUs (AMD EPYC).", "r²SCAN single point, 2 runs (spin-polarised): 3.5 min (26 atoms, 840 k-points) and 7.0 min (130 atoms, 30 k-points, cell with vacuum) on 16 vCPUs (AMD EPYC).", "r²SCAN relaxation in a fixed cell, stopped by an error (26 atoms, 63 k-points, spin-polarised, cell with vacuum): 5.1 min on 16 vCPUs (AMD EPYC).", "r²SCAN relaxation in a fixed cell, 3 runs (spin-polarised, cell with vacuum): from 13 min (26 atoms, 63 k-points, 6 steps) to 69 min (52 atoms, 36 k-points, 5 steps) on 32 vCPUs, summing to 2.4 h.", "r²SCAN single point, 2 runs (26 atoms, spin-polarised): 3.9 min (780 k-points) and 15 min (130 k-points, cell with vacuum) on 16 vCPUs (AMD EPYC).", "r²SCAN single point, 3 runs (spin-polarised): from 5.8 min (26 atoms, 780 k-points) to 66 min (52 atoms, 65 k-points, cell with vacuum) on 32 vCPUs, summing to 1.8 h.", "r²SCAN relaxation in a fixed cell, with its SCF unconverged, 2 runs (52 atoms, 36 k-points, spin-polarised, cell with vacuum): 15 to 18 min each on 16 vCPUs (AMD EPYC).", "r²SCAN single point, with its SCF unconverged, 2 runs (52 atoms, 65 k-points, spin-polarised, cell with vacuum): 24 to 28 min each on 16 vCPUs (AMD EPYC).", "Together these used 172 vCPU-hours.", "These runs were for 4 cuts of its faces together."]}}